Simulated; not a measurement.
{"material": "GaN with Gd on 16.7% of the cation sites, as a (0001) film at +3% biaxial strain", "wanted": "its permittivity, stiffness and piezoelectric constants", "series": ["GaN with 8 X on cation sites, in a cell of 48 formula units, as a film at +3% strain: the element X changes", "GaN with n Gd on cation sites, in a cell of 48 formula units, as a film at +3% strain: the number n changes", "GaN with 8 Gd on cation sites, in a cell of 48 formula units, as a film: the strain changes"], "method": "Plane-wave PAW DFT in our DFT code, at 0 K, in a neutral periodic cell of 48 formula units, Ga40Gd8N48, with a smooth cutoff centred at 570 eV (510 in HSE06). Structures were searched with the learned potential PET-MAD, and relaxed on the forces of r²SCAN+rVV10. The cations are in one fixed quasi-random arrangement. The film is a bulk cell with no surfaces, whose plane is held at this strain from the same composition's stress-free wurtzite phase (positive is tensile). Its height is free. The 4f shell of Gd is held in the core. Values in r²SCAN, PBEsol and LDA are each relaxed again in that functional, on its own lattice. Gaps are between the last filled and the first empty level on four k-points that include Γ, after a search for lower electronic states, and HSE06's are on the r²SCAN+rVV10 structures. Optical permittivities and Born charges are by perturbation theory, on k-points that our DFT code refines. The ions' harmonic response, the stiffness and the Berry phases are by finite differences on a shifted 2×2×2 k-mesh.", "definitions": "Permittivities are relative and at fixed strain, stiffnesses are at fixed field, and piezoelectric constants are the proper ones. All are those of one domain, with no part from moving walls, hopping defects or a change of phase. Axis 3 is c, from a cation to the anion that it bonds along c, and the tensors are averaged about it. d33f = e33/C33 and e31f = e31 − e33·C13/C33 are a clamped film's, kt² = e33²/(e33² + ε₀·ε33·C33), and the sound speed is the longitudinal one at open circuit. Stiffnesses are the slopes of the stress in the strained state, and C13 is that of σ3. The effective polar frequency is that at which one vibration with all the Born charges' strength would give the ions' part of the permittivity. The shifts are means along axis 3, for a field or a strain along it, and linearity is tested only there. Coordinations are Hoppe's effective ones.", "known_errors": ["Mean errors of r²SCAN+rVV10 against measurements at room temperature, with marks that were set beforehand: undoped wurtzites' stiffness, 5% on 15 values (mark 10%); undoped wurtzites' piezoelectric constants, 17% on 6 values (mark 20%); undoped wurtzites' static permittivity, 8% on 5 values (mark 15%); d33 in wurtzite alloys other than AlScN, 57% on 4 values (mark 30%), which misses; their gain in d33, 37% on 6 changes with doping (mark 50%); wurtzites' optical permittivity, 12% on 11 values (mark 10%) and 37% on 5 changes with doping (mark 50%), which misses.", "For GaN alone, the sizes were off by these amounts: static permittivity +0 to +1% (2 values); stiffness −2 to +5% (5 values); optical permittivity +1% (1 value).", "Most alloys' measured values are films' or resonators', and laboratories differ by up to about half, so that error may not all be the method's. Strained films, GaN's piezoelectric constants and hosts other than AlN, GaN and ZnO weren't checked against measurements.", "Against denser k-meshes, in three alloys, the semilocal permittivities, stiffnesses and e33 moved by 0.2% at most, and the shears' e by under 2%.", "In 8 polar cells VASP, along our DFT code's patterns of shifts, differed on average by 12.6% in the ions' part of ε33, 1.2% in e33 and 0.3% in C33.", "In 12 nitride alloys, the standard deviation between two or three quasi-random arrangements was 0 to 8% in e33, 1 to 12% in d33f and 0 to 5% in ε33."], "phases": {"wurtzite": {"static_permittivity_33": {"r²SCAN+rVV10": 13.67, "r²SCAN": 13.76, "PBEsol": 14.67, "LDA": 14.14}, "static_permittivity_11": {"r²SCAN+rVV10": 11.83, "r²SCAN": 11.95, "PBEsol": 12.43, "LDA": 11.98}, "optical_permittivity_33": {"r²SCAN+rVV10": 6.05, "r²SCAN": 6.04, "PBEsol": 6.68, "LDA": 6.46}, "optical_permittivity_11": {"r²SCAN+rVV10": 6.12, "r²SCAN": 6.1, "PBEsol": 6.67, "LDA": 6.5}, "e33_C_per_m2": {"r²SCAN+rVV10": 1.71, "r²SCAN": 1.65, "PBEsol": 1.77, "LDA": 1.84}, "e31_C_per_m2": {"r²SCAN+rVV10": -0.33, "r²SCAN": -0.29, "PBEsol": -0.33, "LDA": -0.38}, "e15_C_per_m2": {"r²SCAN+rVV10": -0.17, "r²SCAN": -0.13, "PBEsol": -0.15, "LDA": -0.18}, "d33f_pm_per_V": {"r²SCAN+rVV10": 6.72, "r²SCAN": 6.55, "PBEsol": 7.5, "LDA": 7.26}, "e31f_C_per_m2": {"r²SCAN+rVV10": -0.99, "r²SCAN": -0.91, "PBEsol": -1.03, "LDA": -1.11}, "thickness_coupling_kt2_percent": {"r²SCAN+rVV10": 8.7, "r²SCAN": 8.2, "PBEsol": 9.3, "LDA": 9.6}, "C33_GPa": {"r²SCAN+rVV10": 255, "r²SCAN": 252, "PBEsol": 237, "LDA": 254}, "C11_GPa": {"r²SCAN+rVV10": 249, "r²SCAN": 245, "PBEsol": 237, "LDA": 253}, "C12_GPa": {"r²SCAN+rVV10": 100, "r²SCAN": 96, "PBEsol": 94, "LDA": 103}, "C13_GPa": {"r²SCAN+rVV10": 97, "r²SCAN": 94, "PBEsol": 94, "LDA": 101}, "C44_GPa": {"r²SCAN+rVV10": 83, "r²SCAN": 83, "PBEsol": 79, "LDA": 82}, "sound_speed_along_c_km_per_s": {"r²SCAN+rVV10": 6.62, "r²SCAN": 6.59, "PBEsol": 6.4, "LDA": 6.55}, "gap_eV": {"r²SCAN+rVV10": 1.84, "r²SCAN": 1.84, "PBEsol": 1.43, "LDA": 1.62, "HSE06": 2.65}, "lattice_constants_A": {"r²SCAN+rVV10": [3.389, 5.147], "r²SCAN": [3.397, 5.163], "PBEsol": [3.392, 5.147], "LDA": [3.36, 5.099]}, "what_explains_them_in_r²SCAN+rVV10": {"c_over_a": 1.519, "mean_u": 0.3919, "least_and_most_buckling_of_a_column_A": [0.18, 0.65], "volume_per_cation_site_A3": 25.59, "density_g_per_cm3": 6.379, "by_element": {"Ga": {"coordination": 3.9, "bond_A": 1.985, "bader_charge_e": 1.62, "born_charge_11_33_e": [2.73, 2.79], "shift_against_N_pm_per_MV_per_cm": 0.3, "shift_against_N_pm_per_percent_of_strain": 1.02}, "Gd": {"coordination": 4.1, "bond_A": 2.28, "bader_charge_e": 1.93, "born_charge_11_33_e": [3.14, 3.65], "shift_against_N_pm_per_MV_per_cm": 0.6, "shift_against_N_pm_per_percent_of_strain": 2.6}, "N": {"coordination": 3.7, "bond_A": 2.005, "bader_charge_e": -1.67, "born_charge_11_33_e": [-2.8, -2.94]}}, "mean_stress_in_the_plane_GPa": 9.0, "effective_polar_frequency_11_33_per_cm": [472, 428], "ions'_part_of_the_permittivity_33": {"linear": 7.62, "between fields of ±1 MV/cm": 7.62}, "with_the_ions_clamped": {"e33_C_per_m2": -0.74, "C33_GPa": 360}, "ions'_part_of_e33_C_per_m2": {"linear": 2.46, "between strains of ±0.5%": 2.45}}}}, "changes": {"from": "GaN with Gd on 16.7% of the cation sites, as a (0001) film at 0% biaxial strain", "the wurtzite phase's static permittivity along c": {"r²SCAN+rVV10": 1.03, "r²SCAN": 1.02, "PBEsol": 1.31, "LDA": 1.24, "methods_agree_on_the_sign": "yes"}, "the wurtzite phase's e33, in C/m²": {"r²SCAN+rVV10": 0.51, "r²SCAN": 0.51, "PBEsol": 0.57, "LDA": 0.57, "methods_agree_on_the_sign": "yes"}, "the wurtzite phase's d33 with its plane clamped, in pm/V": {"r²SCAN+rVV10": 2.55, "r²SCAN": 2.58, "PBEsol": 3.07, "LDA": 2.85, "methods_agree_on_the_sign": "yes"}, "the wurtzite phase's thickness coupling kt², in %": {"r²SCAN+rVV10": 4.4, "r²SCAN": 4.4, "PBEsol": 5.0, "LDA": 4.9, "methods_agree_on_the_sign": "yes"}, "the wurtzite phase's C33, in GPa": {"r²SCAN+rVV10": -34, "r²SCAN": -34, "PBEsol": -34, "LDA": -35, "methods_agree_on_the_sign": "yes"}}, "r²SCAN+rVV10_structure_of_the_wurtzite_phase": {"cell_A": [[10.167, 0.0, 0.0], [0.0, 11.739, 0.0], [0.0, 0.0, 10.294]], "fractional_positions": {"Ga": "0.0029 0.0008 0.0009; 0.1623 0.2467 0.9988; 0.9974 0.1616 0.2506; 0.1600 0.4073 0.2478; 0.9920 0.0002 0.5020; 0.1548 0.2502 0.5014; 0.9970 0.1667 0.7503; 0.1616 0.4097 0.7535; 0.0107 0.5053 0.9980; 0.1566 0.7568 0.0017; 0.0045 0.6756 0.2527; 0.1535 0.9238 0.2492; 0.9930 0.4982 0.5073; 0.1527 0.7580 0.5037; 0.9956 0.6687 0.7499; 0.1572 0.9227 0.7543; 0.3267 0.9994 0.0055; 0.4989 0.2517 0.0057; 0.3284 0.1751 0.2468; 0.5065 0.3996 0.2544; 0.5065 0.2421 0.4970; 0.3291 0.1576 0.7539; 0.3301 0.4885 0.0143; 0.4953 0.7541 0.9986; 0.5075 0.9264 0.2537; 0.5124 0.7547 0.5089; 0.4971 0.9190 0.7498; 0.8341 0.2500 0.9964; 0.6710 0.1587 0.2551; 0.6762 0.9969 0.5058; 0.8337 0.2501 0.5058; 0.6692 0.1653 0.7458; 0.8413 0.4207 0.7573; 0.6613 0.4979 0.0000; 0.8477 0.7515 0.0000; 0.8399 0.9206 0.2549; 0.6793 0.5008 0.5109; 0.8349 0.7493 0.5060; 0.6786 0.6737 0.7564; 0.8437 0.9140 0.7488", "Gd": "0.3311 0.0038 0.4837; 0.5064 0.4035 0.7415; 0.3252 0.6735 0.2341; 0.3266 0.4905 0.4756; 0.3273 0.6715 0.7454; 0.6685 0.0012 0.9850; 0.8436 0.4125 0.2400; 0.6696 0.6734 0.2409", "N": "0.9974 0.0049 0.1910; 0.1576 0.2461 0.1886; 0.9946 0.1630 0.4433; 0.1308 0.4035 0.4350; 0.9974 0.0057 0.6923; 0.1626 0.2448 0.6943; 0.9979 0.1652 0.9405; 0.1664 0.4114 0.9456; 0.0281 0.5184 0.1847; 0.1459 0.7705 0.1878; 0.9970 0.6635 0.4449; 0.1401 0.9129 0.4370; 0.0030 0.5008 0.6991; 0.1401 0.7655 0.6923; 0.0038 0.6656 0.9391; 0.1647 0.9202 0.9459; 0.3298 0.0062 0.2047; 0.5038 0.2386 0.1955; 0.3286 0.1957 0.4344; 0.5288 0.4043 0.4522; 0.3256 0.9952 0.7032; 0.4970 0.2162 0.6832; 0.3317 0.1660 0.9469; 0.4934 0.4156 0.9591; 0.3346 0.4722 0.2124; 0.4983 0.7777 0.1833; 0.3321 0.6885 0.4672; 0.5244 0.9115 0.4436; 0.3160 0.4866 0.6926; 0.5232 0.7603 0.6978; 0.3272 0.6602 0.9768; 0.4761 0.9102 0.9376; 0.6726 0.9993 0.2044; 0.8326 0.2270 0.1854; 0.6729 0.1611 0.4467; 0.8337 0.4152 0.4596; 0.6736 0.9984 0.7044; 0.8333 0.2529 0.6966; 0.6646 0.1912 0.9333; 0.8393 0.4197 0.9537; 0.6493 0.4885 0.1866; 0.8555 0.7638 0.1882; 0.6711 0.6639 0.4600; 0.8346 0.9137 0.4473; 0.6894 0.5126 0.7022; 0.8377 0.7526 0.6956; 0.6695 0.6696 0.9531; 0.8575 0.9073 0.9365"}}, "run_times": ["one phase's search with PET-MAD, and its r²SCAN+rVV10 relaxations in our DFT code (96 atoms): 172 s on 4 vCPUs (AMD EPYC).", "one phase's search with PET-MAD, and its r²SCAN+rVV10 relaxations in our DFT code (96 atoms): 136 s on 8 vCPUs (AMD EPYC).", "one phase's r²SCAN+rVV10 relaxations in our DFT code as a clamped film, with starts and steps from PET-MAD (96 atoms): 172 s on 8 vCPUs (Intel Xeon).", "r²SCAN+rVV10 relaxations and responses to fields and strains, for 1 phase, in our DFT code (96 atoms): 3,665 s on 16 vCPUs (AMD EPYC).", "the phases relaxed again in r²SCAN, in our DFT code, with steps from PET-MAD (96 atoms): 139 s on 8 vCPUs (Intel Xeon).", "r²SCAN relaxations and responses to fields and strains, for 1 phase, in our DFT code (96 atoms): 10,509 s on 16 vCPUs (Intel Xeon).", "the phases relaxed again in PBEsol, in our DFT code, with steps from PET-MAD (96 atoms): 80 s on 8 vCPUs (Intel Xeon).", "PBEsol relaxations and responses to fields and strains, for 1 phase, in our DFT code (96 atoms): 7,671 s on 16 vCPUs (Intel Xeon).", "the phases relaxed again in LDA, in our DFT code, with steps from PET-MAD (96 atoms): 69 s on 8 vCPUs (AMD EPYC).", "LDA relaxations and responses to fields and strains, for 1 phase, in our DFT code (96 atoms): 5,217 s on 16 vCPUs (Intel Xeon).", "HSE06 single points in our DFT code, with a search for lower electronic states (96 atoms): 266 s on 16 vCPUs (AMD EPYC)."]}